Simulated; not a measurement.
{"formula": "Cu5Zn8", "space_group": "I-43m", "property": "relaxed structure and formation energy", "method": {"name": "r²SCAN", "program": "dft", "known_error": "On alloys and other crystals with few anions or none in our tests, it missed measured formation enthalpies by 0.05 eV per atom and volumes by 1.5% on average. Its competing phases and elements may have used one too. Put on one zero, their energies agreed within 0.13 meV per atom in nine of ten, but about one magnetic run in fifty ended in another state."}, "notes": ["A learned potential took the relaxation's first steps, and DFT finished it. No distortion of lower symmetry was looked for, except any that an order of spins or orbitals brings, so the crystal may be unstable against one.", "The hull is built from a list of measured and predicted phases of these elements, in the same method. Most of those were relaxed by a learned potential and then loosely by DFT, which in a few left the potential's cell as it was.", "In our tests the cohesive energies of 22 transition metals missed by 0.4 eV per atom on average, and a compound carries its elements' errors in proportion.", "The states at the Fermi level are averaged over about 0.1 eV.", "A label such as Cu1 counts that element's sites, in the structure's order.", "The formation energy is relative to fcc Cu and hcp Zn.", "Our list of phases has no other structure of this formula, so none was compared."], "structure": {"cell": {"a": 8.737}, "sites": [["Cu", "8c", 0.1723, 0.1723, 0.1723], ["Cu", "12e", 0.356, 0, 0], ["Zn", "8c", 0.3907, 0.3907, 0.3907], ["Zn", "24g", 0.1867, 0.1867, 0.4654]], "relaxed_in": "r²SCAN", "before_relaxation": {"source": "a measured one from the Crystallography Open Database", "space_group": "I-43m", "cell": {"a": 8.878}, "sites": [["Cu", "8c", 0.172, 0.172, 0.172], ["Cu", "12e", 0.3558, 0, 0], ["Zn", "8c", 0.3911, 0.3911, 0.3911], ["Zn", "24g", 0.1872, 0.1872, 0.4634]]}}, "values": {"formation_energy_eV_per_atom": -0.126, "energy_above_hull_meV_per_atom": 0, "cohesive_energy_eV_per_atom": 2.53, "band_gap_eV": 0.0, "states_at_fermi_level_per_eV_per_atom": 0.15, "unenhanced_sommerfeld_coefficient_mJ_per_K2_per_mol_of_atoms": 0.35, "density_g_per_cm3": 8.37, "volume_Å3_per_atom": 12.83, "magnetic_order": "none", "dimensions_of_bonding": 3, "is_polar": false, "nearest_neighbours_Å": {"Cu–Zn": 2.5}, "neighbours": {"Cu1": "9 Zn (3 at 2.51, 3 at 2.57 and 3 at 2.58 Å) and 3 Cu at 2.67 Å [distorted icosahedron]", "Cu2": "10 Zn at 2.50 to 2.79 Å and 3 Cu (1 at 2.52 and 2 at 2.67 Å)", "Zn1": "6 Cu (3 at 2.54 and 3 at 2.58 Å) and 6 Zn (3 at 2.60 and 3 at 2.70 Å) [icosahedron]", "Zn2": "6 Cu at 2.50 to 2.79 Å and 5 Zn (4 at 2.59 and 1 at 2.60 Å)"}, "lowest_mixture_of_other_formulas": [{"formula": "Cu17Zn35", "space_group": "P1", "share_of_atoms": 0.667, "formation_energy_eV_per_atom": -0.115, "structure_is_from": "the Materials Project"}, {"formula": "CuZn", "space_group": "Pm-3m", "share_of_atoms": 0.333, "formation_energy_eV_per_atom": -0.108, "structure_is_from": "the Materials Project"}], "energy_above_that_mixture_meV_per_atom": -13}, "measured": ["Measured at an unlisted temperature: a = 8.878 Å (Brandon et al., Acta Crystallographica B, 1974; COD 1100057). The relaxed volume is 4.7% smaller. In the measured cell, the relaxed fractional coordinates put every atom within 0.02 Å of its measured place.", "The measured bulk modulus is 121 GPa, with its pressure derivative fixed at 4, by x-ray diffraction under pressure, on a powder (Degtyareva et al., Metallurgical and Materials Transactions A, 2006).", "Measured: band gap 0 eV (metallic, no gap).", "Measured: formation enthalpy -158 kJ/mol (298 K).", "Measured: volume 13.46 Å³/atom (diffraction)."], "notes_on_the_results": {"notes": ["The relaxed crystal is itself among the listed phases, one from the Materials Project, and the Materials Project or the COD lists a sample in its space group.", "No lower state came from starting with parallel spins."]}, "run_times": {"relaxation_and_ground_state": ["The learned potential PET-MAD, first guess at the structure, which DFT may not use (26 atoms): 13 s on 4 vCPUs (Intel Xeon).", "r²SCAN single point, 4 runs (26 atoms): from 21 s (5×5×5 k-mesh, light settings) to 43 s (5×5×5 k-mesh, spin-polarised, light settings) on 4 vCPUs (AMD EPYC), summing to 2.2 min.", "r²SCAN single point (26 atoms, 7×7×7 k-mesh): 26 s on 16 vCPUs (AMD EPYC).", "r²SCAN relaxation (26 atoms, 5×5×5 k-mesh, 4 steps): 20 s on 16 vCPUs (AMD EPYC).", "r²SCAN single point with band energies (26 atoms, 6×6×6 k-mesh, bands at 47 k-points): 40 s on 16 vCPUs (AMD EPYC).", "Together these used 33 vCPU-minutes."]}}